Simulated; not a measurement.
{"material": "amorphous Zn₄₂Sn₃₂In₂₆ oxide", "family": "amorphous oxide semiconductors", "design": {"base": "Zn", "second": "In", "second_percent": 26, "third": "Sn", "third_percent": 32, "fourth": null, "fourth_percent": 0}, "nominal_atomic_percent": {"In": 10.61, "O": 59.18, "Sn": 13.06, "Zn": 17.14}, "method": "One cell of this glass, which learned potentials quenched from the melt and DFT then relaxed. One cell's values scatter about the glass's. Springs kept the hot anions from pairing. So fast a quench leaves more disorder than a real glass has, and the composition may really crystallise or unmix. VASP then calculated the cells in r²SCAN+rVV10 at one k-point, without spin. A cell counts as relaxed if no force is over 0.15 eV/Å. A learned potential proposes how the ions follow a strain or a field, and directions in which it slides are pinned. That can leave one cell's modulus a fifth too high. The moduli are Voigt's averages, an upper bound. Neighbours are counted within 1.32 times the cation's usual distance to its three nearest anions, and their means are over the cations. The mean bond length averages each kind of bond's median. The formation energy is from the elements' crystals and molecules, whose runs had their own cutoff and k-meshes, with no correction. The electrons' responses are plain r²SCAN's. The spectrum is of independent electrons on a finer mesh, with the empty bands raised by HSE06's shift. Tauc's line is fitted where α is 30,000 to 200,000 per cm, and no gap is given where it ends well below the cells' lowest transitions. The index is at 633 nm, from ε∞ in a finite field, with that spectrum's dispersion.", "check_against_measurements": {"summary": "Against measurements on dense films and bulk glasses of oxides and oxynitrides, this method's mean error, and its root-mean-square error in a change, were: density 1% low and 5% (45 cases); Young's modulus 18% low and 21% (29 cases); index 1% high and 3% (34 cases); dielectric constant κ 3% low and 37% (76 cases); Tauc gap 13% low and 23% (31 cases, and 1 with no value). Over amorphous materials of all sorts, they were 1% high and 2% for 50 bond lengths, and 1% high and 13% for 53 coordination numbers. No formation energy or thermal conductivity was compared.", "properties": {"density": {"bar": "met", "least_change_taken_as_resolved": "12%"}, "Young's modulus": {"bar": "missed, with an error in a change of 21% (23% among films), against a bar of 11% and 64% for predicting no change", "least_change_taken_as_resolved": "26%"}, "refractive index": {"bar": "missed, with an error in a change of 4.1% among films, against a bar of 3.5% and 19% for predicting no change", "least_change_taken_as_resolved": "7%"}, "dielectric constant κ": {"bar": "missed, with an error in a change of 37% (45% among films), against a bar of 15% and 90% for predicting no change", "least_change_taken_as_resolved": "57%"}, "mean bond length": {"bar": "missed, with an error in a change of 2.7% among films, against a bar of 2% and 22% for predicting no change", "least_change_taken_as_resolved": "4%"}, "mean coordination number": {"bar": "missed, with an error in a change of 13% (15% among films), against a bar of 10% and 69% for predicting no change", "least_change_taken_as_resolved": "17%"}}}, "atoms_in_the_cell": {"In": 10, "O": 58, "Sn": 13, "Zn": 17}, "density_g_per_cm3": 6.413, "youngs_modulus_gpa": 111.146, "mean_coordination": 5.25, "mean_bond_length_angstrom": 2.071, "formation_energy_ev_per_atom": -1.702, "bulk_modulus_gpa": 114.636, "shear_modulus_gpa": 41.522, "failures": [], "structure_from_the_learned_potential": {"cubic_cell_side_angstrom": 10.712, "positions_angstrom": {"In": [[6.7, 4.045, 8.085], [3.741, 6.228, 7.017], [7.475, 3.023, 2.869], [3.905, 8.634, 3.037], [4.25, 3.897, 10.334], [1.884, 1.231, 9.951], [2.898, 0.179, 5.246], [6.558, 7.309, 8.495], [5.745, 9.532, 6.009], [9.12, 10.653, 0.526]], "O": [[5.363, 5.67, 0.708], [0.229, 9.744, 1.246], [2.734, 5.338, 10.581], [3.86, 0.359, 9.634], [5.302, 7.158, 3.471], [4.04, 10.05, 6.994], [2.681, 7.223, 8.623], [0.719, 1.482, 8.096], [0.994, 1.964, 1.046], [9.421, 3.846, 2.962], [6.773, 4.158, 6.015], [5.739, 2.84, 9.446], [10.4, 6.184, 8.219], [5.045, 8.363, 9.58], [5.241, 2.527, 4.089], [7.418, 9.555, 4.878], [4.694, 10.343, 4.219], [7.251, 9.131, 7.612], [0.575, 7.128, 2.907], [10.612, 1.073, 3.922], [7.673, 7.336, 10.361], [1.675, 3.509, 4.404], [0.038, 6.117, 5.155], [7.015, 0.145, 10.055], [1.439, 9.873, 9.225], [2.897, 5.207, 2.806], [4.316, 5.101, 5.29], [0.513, 6.82, 10.623], [2.099, 4.818, 7.345], [9.408, 10.43, 9.188], [2.727, 1.249, 3.215], [2.536, 7.163, 5.448], [5.115, 5.544, 8.605], [3.841, 2.834, 1.451], [10.228, 8.371, 6.864], [7.958, 5.703, 8.068], [2.077, 9.383, 3.804], [9.215, 0.341, 6.539], [6.348, 1.811, 1.642], [6.623, 4.955, 3.048], [5.577, 7.316, 6.439], [0.143, 3.895, 9.633], [8.447, 10.107, 2.351], [8.155, 2.363, 8.557], [0.799, 4.498, 1.701], [2.966, 7.865, 1.144], [9.91, 3.655, 6.371], [6.165, 1.01, 7.015], [8.583, 6.932, 2.419], [2.999, 2.754, 9.083], [1.501, 9.836, 6.358], [3.296, 1.936, 6.356], [9.969, 9.018, 4.305], [8.502, 4.769, 0.324], [8.833, 2.004, 0.764], [8.123, 6.532, 5.34], [8.015, 1.854, 4.466], [4.673, 10.141, 1.634]], "Sn": [[7.27, 6.127, 1.242], [9.432, 5.573, 6.59], [8.887, 0.063, 4.264], [2.124, 3.118, 2.448], [5.273, 10.06, 10.491], [4.736, 1.21, 2.671], [1.712, 6.296, 1.532], [7.803, 0.368, 8.049], [1.357, 5.588, 9.063], [10.078, 3.514, 0.775], [0.854, 8.193, 5.154], [6.205, 5.92, 4.981], [0.031, 10.225, 7.656]], "Zn": [[1.225, 8.668, 10.702], [9.207, 6.267, 9.747], [10.302, 2.872, 4.601], [4.385, 1.289, 7.959], [2.893, 9.087, 8.109], [1.052, 0.068, 2.714], [4.728, 5.455, 2.572], [6.51, 2.262, 5.589], [3.771, 3.3, 5.111], [4.035, 6.891, 10.3], [9.731, 8.481, 2.414], [8.527, 8.417, 5.954], [9.787, 5.782, 3.413], [1.955, 5.434, 4.735], [1.967, 2.909, 7.402], [9.975, 2.811, 8.151], [7.134, 2.157, 10.535]]}}, "structure_relaxed_by_dft": {"cubic_cell_side_angstrom": 10.7, "positions_angstrom": {"In": [[6.691, 4.039, 8.069], [3.737, 6.226, 7.002], [7.468, 3.013, 2.865], [3.9, 8.614, 3.045], [4.242, 3.887, 10.325], [1.873, 1.236, 9.937], [2.897, 0.192, 5.248], [6.557, 7.301, 8.483], [5.737, 9.531, 6.007], [9.116, 10.648, 0.525]], "O": [[5.359, 5.642, 0.7], [0.225, 9.72, 1.243], [2.728, 5.328, 10.573], [3.845, 0.369, 9.641], [5.307, 7.143, 3.443], [4.032, 10.04, 6.988], [2.676, 7.212, 8.611], [0.712, 1.488, 8.078], [0.979, 1.94, 1.054], [9.41, 3.843, 2.955], [6.763, 4.158, 5.999], [5.707, 2.818, 9.404], [10.397, 6.192, 8.213], [5.041, 8.351, 9.564], [5.25, 2.522, 4.072], [7.403, 9.551, 4.866], [4.695, 10.335, 4.213], [7.244, 9.119, 7.602], [0.581, 7.108, 2.913], [10.614, 1.065, 3.931], [7.658, 7.34, 10.358], [1.673, 3.492, 4.41], [0.044, 6.115, 5.16], [6.999, 0.141, 10.032], [1.435, 9.863, 9.215], [2.893, 5.191, 2.81], [4.313, 5.103, 5.274], [0.504, 6.807, 10.62], [2.096, 4.819, 7.326], [9.401, 10.426, 9.18], [2.725, 1.24, 3.217], [2.546, 7.16, 5.436], [5.108, 5.535, 8.588], [3.826, 2.817, 1.444], [10.222, 8.367, 6.86], [7.948, 5.697, 8.065], [2.08, 9.367, 3.799], [9.204, 0.341, 6.528], [6.341, 1.799, 1.635], [6.622, 4.947, 3.043], [5.572, 7.312, 6.424], [0.142, 3.895, 9.628], [8.433, 10.11, 2.347], [8.135, 2.364, 8.545], [0.805, 4.483, 1.692], [2.96, 7.856, 1.14], [9.9, 3.657, 6.376], [6.152, 1.005, 7.009], [8.574, 6.927, 2.418], [2.981, 2.763, 9.072], [1.494, 9.84, 6.342], [3.31, 1.944, 6.354], [9.96, 9.004, 4.297], [8.485, 4.772, 0.322], [8.814, 2.007, 0.75], [8.117, 6.523, 5.331], [8.025, 1.86, 4.467], [4.656, 10.116, 1.628]], "Sn": [[7.258, 6.124, 1.245], [9.425, 5.575, 6.592], [8.883, 0.059, 4.262], [2.112, 3.101, 2.453], [5.26, 10.047, 10.474], [4.73, 1.195, 2.666], [1.713, 6.281, 1.533], [7.794, 0.367, 8.039], [1.359, 5.582, 9.053], [10.056, 3.517, 0.781], [0.859, 8.187, 5.147], [6.2, 5.92, 4.967], [0.033, 10.218, 7.65]], "Zn": [[1.241, 8.656, 10.694], [9.208, 6.272, 9.748], [10.282, 2.86, 4.617], [4.389, 1.339, 7.985], [2.887, 9.078, 8.103], [1.051, 0.059, 2.706], [4.721, 5.416, 2.568], [6.509, 2.251, 5.585], [3.787, 3.3, 5.106], [4.035, 6.878, 10.284], [9.726, 8.464, 2.404], [8.518, 8.405, 5.94], [9.771, 5.773, 3.419], [1.95, 5.42, 4.731], [1.953, 2.91, 7.373], [9.957, 2.817, 8.158], [7.111, 2.157, 10.51]]}}, "run_times": ["melt and quench on the learned potential PET-MAD-S 1.6 (with VASP's single points, to correct its pressure), 6 runs (98 to 103 atoms): 2,925 to 6,358 s each on 16 vCPUs (AMD EPYC).", "r²SCAN+rVV10 relaxation in VASP, 6 runs (98 to 103 atoms): 680 to 3,111 s each on 16 vCPUs (AMD EPYC, Intel Xeon).", "r²SCAN response to a field in VASP, 4 runs (98 to 103 atoms): 1,558 to 3,549 s each on 16 vCPUs (AMD EPYC, Intel Xeon).", "r²SCAN+rVV10 force constants in VASP, 4 runs (98 to 103 atoms): 1,378 to 2,997 s each on 16 vCPUs (AMD EPYC, Intel Xeon).", "r²SCAN+rVV10 elastic constants in VASP, 6 runs (98 to 103 atoms): 2,360 to 4,194 s each on 16 vCPUs (AMD EPYC).", "HSE06 levels in VASP, 4 runs (98 to 103 atoms): 329 to 411 s each on 16 vCPUs (AMD EPYC, Intel Xeon).", "r²SCAN optical spectrum in VASP, 4 runs (98 to 103 atoms): 1,666 to 3,526 s each on 16 vCPUs (AMD EPYC)."]}